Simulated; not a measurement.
{"material": "Ti3AlC2", "space_group": "P6_3/mmc (194)", "method": "Plane-wave PAW DFT in our DFT code, on a perfect, fully ordered crystal, which may really be disordered, or stable only at another pressure or temperature. The main method, r²SCAN, relaxed it at 0 K within its space group, and searched its primitive cell for a lower electronic or magnetic state. Its Fermi surface is in r²SCAN, PBEsol, LAK (the meta-GGA of Lebeda, Aschebrock and Kümmel) and HSE06, all from that structure and any moments, with no further search. Spin–orbit coupling is left out unless it's named. The interpolated bands were cut into sheets at a row of energies, for a thermal mean at 295 K, and Chambers's formula was summed over the electrons' semiclassical orbits on them, without magnetic breakdown. Except in any section on phonons, the scattering isn't calculated. Every state is assumed to have either the same mean free path λ or the same relaxation time, whose size then cancels from the weak-field Hall coefficient.", "definitions": "The Hall tensor R is that of E = (R B) × J, and is negative for electrons. Its mean is a third of its trace. The Hall density is 1/|eR|, from that mean, and counts the carriers only for a single round pocket. ρλ is the resistivity times an equal path, and its mean is that of the mean conductivity. The Hall mobility is the size of the mean R over the mean resistivity, so in an anisotropic metal it mixes directions. It's left out where the anisotropy is extreme, or puts it above the mobility for every choice of axes. The ballistic conductance is per area of the named plane. x lies along a, y in the plane of a and b, and z at right angles to both.", "tests": "Our tests, as shares of a Hall tensor's largest component (or of 0.5e-10 m³/C, if that is more), for assumed scattering: in the main method, finer meshes and sheets moved about 4,000 metals' tensors at 0 K by a median 0.3%, about one in 100 by over 10%, and the worst by 56%. Our own sum over the triangles stands in for the orbits where the usual sheets failed, where ρλ differs over tenfold between directions, or where the tensors at 0 and 295 K lie very far apart. In PBEsol, VASP with BoltzTraP2 repeated 131 cells of up to 8 atoms within a median 2.5% for equal paths and 5% for equal times, though a tenth were over about 20% off, and the worst 73%. The finer settings moved the mean transverse magnetoresistance at 100 T nm by a median 0.3% of itself and up to 20%, where it's over 0.001%. HSE06's k-mesh is twice as coarse as the others', and neither it nor the phonons' meshes were tested.", "lab_check": "Our Hall coefficients missed their lab check, which was fixed beforehand for equal paths. In 15 nonmagnetic compounds at room temperature, two of them silicides and none an aluminide, the main method's differed from the measured ones by a median 59%, with one sign wrong, and 5 of 14 elements' signs were wrong too. For equal times the compounds' differed by 57%, with no sign wrong. With the phonons' own scattering they differed by 39%, with no sign wrong, in the 14 that gave a value. Most of the measurements are of films or were read off figures, and three doubtful ones were left out. Other studies of three of our worst misses, which we looked for only afterwards, differ from those used by up to tenfold and lie nearer to ours, so these figures may overstate our errors up to twofold.", "series": ["Crystals in P6_3/mmc with 4 C, 2+4 Ti and 2 X in the primitive cell: Hall coefficients"], "doubts": ["Some of these results are doubtful; see the notes after them."], "with_the_phonons'_scattering": "Its phonons weren't calculated, so its stability is unchecked too.", "Hall_coefficient_at_295_K_for_assumed_scattering_1e-10_m3_C": {"r²SCAN": {"equal_mean_free_paths": {"field along a": 4.06, "field along c": 3.39, "mean": 3.84}, "equal_relaxation_times": {"field along a": 4.09, "field along c": 1.15, "mean": 3.11}}, "PBEsol": {"equal_mean_free_paths": {"field along a": 6.48, "field along c": 4.15, "mean": 5.7}, "equal_relaxation_times": {"field along a": 8.39, "field along c": 1.94, "mean": 6.24}}, "LAK": {"equal_mean_free_paths": {"field along a": 2.93, "field along c": 2.72, "mean": 2.86}, "equal_relaxation_times": {"field along a": 1.97, "field along c": 0.702, "mean": 1.55}}, "HSE06": {"equal_mean_free_paths": {"field along a": 3.64, "field along c": 3.15, "mean": 3.48}, "equal_relaxation_times": {"field along a": 3.84, "field along c": 1.1, "mean": 2.93}}}, "its_mean_for_equal_paths": {"sign": "All 4 methods with a value have it positive, though they share that assumption.", "range_across_methods_1e-10_m3_C": 2.84, "as_percent_of_their_mean_size": 72.0}, "from_that_mean": {"r²SCAN": {"sign": "as of holes", "Hall_density_1e22_per_cm3": 1.63, "Hall_density_per_atom": 0.206, "Hall_mobility_for_each_nm_of_path_cm2_V_s": 1.91}, "PBEsol": {"sign": "as of holes", "Hall_density_1e22_per_cm3": 1.09, "Hall_density_per_atom": 0.139, "Hall_mobility_for_each_nm_of_path_cm2_V_s": 2.92}, "LAK": {"sign": "as of holes", "Hall_density_1e22_per_cm3": 2.18, "Hall_density_per_atom": 0.277, "Hall_mobility_for_each_nm_of_path_cm2_V_s": 1.41}, "HSE06": {"sign": "as of holes", "Hall_density_1e22_per_cm3": 1.79, "Hall_density_per_atom": 0.227, "Hall_mobility_for_each_nm_of_path_cm2_V_s": 1.73}}, "by_band_in_r²SCAN_for_equal_paths": {"about": "The bands near the Fermi level, upwards in energy, but for those with next to no part. Two that a screw axis sticks together on a face of the zone count as one.", "bands": [{"percent_of_the_conductivity": 32.1, "part_of_the_mean_Hall_coefficient_1e-10_m3_C": 3.54}, {"percent_of_the_conductivity": 64.9, "part_of_the_mean_Hall_coefficient_1e-10_m3_C": 5.78}, {"percent_of_the_conductivity": 2.9, "part_of_the_mean_Hall_coefficient_1e-10_m3_C": -5.48}]}, "magnetoresistance": {"about": "The rise of the resistivity in a field, in % and to no finer than 0.001, for equal paths. It depends only on the field times the path. A mean is over fields and currents along x, y and z. These values have no lab check.", "transverse_mean": {"r²SCAN": {"100 T nm": 2.9, "1000 T nm": 59.0}, "PBEsol": {"100 T nm": 2.8, "1000 T nm": 58.0}, "LAK": {"100 T nm": 2.9, "1000 T nm": 60.0}, "HSE06": {"100 T nm": 2.8, "1000 T nm": 58.0}}, "longitudinal_mean": {"r²SCAN": {"100 T nm": 1.2, "1000 T nm": 15.0}, "PBEsol": {"100 T nm": 1.3, "1000 T nm": 18.0}, "LAK": {"100 T nm": 1.1, "1000 T nm": 14.0}, "HSE06": {"100 T nm": 1.1, "1000 T nm": 15.0}}, "in_r²SCAN_at_100_T_nm": {"field along x": {"current along x": 0.74, "current along y": 1.6, "current along z": 5.0}, "field along y": {"current along x": 1.5, "current along y": 0.87, "current along z": 5.2}, "field along z": {"current along x": 2.1, "current along y": 2.1, "current along z": 1.9}}}, "Fermi_surface": {"r²SCAN": {"rho_lambda_1e-16_ohm_m2": {"along a": 14.9, "along c": 65.1, "mean": 20.1}, "mean_speed_1e5_m_s": 4.48, "ballistic_conductance_1e15_S_m2": {"(0001)": 0.169, "(10-10)": 0.451, "(11-20)": 0.436, "(10-11)": 0.447}}, "PBEsol": {"rho_lambda_1e-16_ohm_m2": {"along a": 14.5, "along c": 62.5, "mean": 19.5}, "mean_speed_1e5_m_s": 4.23, "ballistic_conductance_1e15_S_m2": {"(0001)": 0.173, "(10-10)": 0.464, "(11-20)": 0.45, "(10-11)": 0.46}}, "LAK": {"rho_lambda_1e-16_ohm_m2": {"along a": 15.0, "along c": 67.1, "mean": 20.2}, "mean_speed_1e5_m_s": 4.65, "ballistic_conductance_1e15_S_m2": {"(0001)": 0.168, "(10-10)": 0.449, "(11-20)": 0.435, "(10-11)": 0.446}}, "HSE06": {"rho_lambda_1e-16_ohm_m2": {"along a": 14.9, "along c": 65.2, "mean": 20.1}, "mean_speed_1e5_m_s": 5.43, "ballistic_conductance_1e15_S_m2": {"(0001)": 0.173, "(10-10)": 0.452, "(11-20)": 0.438, "(10-11)": 0.448}}}, "at_0_K": {"Hall_coefficient_1e-10_m3_C": {"r²SCAN": {"equal_mean_free_paths": {"field along a": 2.81, "field along c": 4.2, "mean": 3.27}, "equal_relaxation_times": {"field along a": 3.36, "field along c": 1.32, "mean": 2.68}}}, "largest_change_of_a_component_with_finer_meshes_and_sheets_in_r²SCAN": {"equal_mean_free_paths": {"1e-10_m3_C": 0.016, "percent_of_the_largest_component": 0.4}, "equal_relaxation_times": {"1e-10_m3_C": 0.008, "percent_of_the_largest_component": 0.2}}}, "copper_calculated_likewise": {"Hall_coefficient_at_295_K_1e-10_m3_C": {"with_the_phonons'_scattering": {"r²SCAN": -0.399, "PBEsol": -0.389, "RPBE": -0.477}, "equal_mean_free_paths": {"r²SCAN": -0.357, "PBEsol": -0.358, "LAK": -0.35, "HSE06": -0.375}, "equal_relaxation_times": {"r²SCAN": -0.452, "PBEsol": -0.453, "LAK": -0.444, "HSE06": -0.472}}, "transverse_magnetoresistance_at_100_T_nm_percent": {"r²SCAN": 0.027, "PBEsol": 0.027, "LAK": 0.027, "HSE06": 0.028}}, "structure_in_r²SCAN": {"conventional_cell": {"lengths_A": [3.0691, 3.0691, 18.6337], "angles_deg": [90.0, 90.0, 120.0]}, "primitive_vectors_A": [[3.0691, 0.0, 0.0], [-1.5345, 2.6579, 0.0], [0.0, 0.0, 18.6337]], "fractional_sites": [["Ti", 0.6667, 0.3333, 0.373], ["Ti", 0.3333, 0.6667, 0.873], ["Ti", 0.3333, 0.6667, 0.627], ["Ti", 0.6667, 0.3333, 0.127], ["Ti", 0.0, 0.0, 0.5], ["Ti", 0.0, 0.0, 0.0], ["Al", 0.0, 0.0, 0.75], ["Al", 0.0, 0.0, 0.25], ["C", 0.3333, 0.6667, 0.4306], ["C", 0.6667, 0.3333, 0.9306], ["C", 0.3333, 0.6667, 0.0694], ["C", 0.6667, 0.3333, 0.5694]]}, "notes_on_the_results": {"doubts": ["In HSE06 the program warned of a possible lower state, with a gap or unpaired spins, though true metals can get that warning too. None was searched for.", "In r²SCAN its ρλ differs 4.4-fold between directions, so a polycrystal's Hall coefficient can lie far from this mean."]}, "run_times": ["r²SCAN relaxation of the crystal, with a search for lower electronic states, in our DFT code (12 atoms): 65 s on 32 vCPUs (AMD EPYC).", "r²SCAN Fermi sheets at 295 K, with their orbits in a magnetic field, in our DFT code (12 atoms): 183 s on 16 vCPUs (AMD EPYC).", "r²SCAN Fermi sheets at 0 K, with their orbits in a magnetic field, in our DFT code, 2 runs (12 atoms): 17 to 68 s each on 16 vCPUs (AMD EPYC, Intel Xeon).", "PBEsol Fermi sheets at 295 K, with their orbits in a magnetic field, in our DFT code (12 atoms): 211 s on 16 vCPUs (Intel Xeon).", "LAK Fermi sheets at 295 K, with their orbits in a magnetic field, in our DFT code (12 atoms): 238 s on 16 vCPUs (Intel Xeon).", "HSE06 Fermi sheets at 295 K, with their orbits in a magnetic field, in our DFT code (12 atoms): 161 s on 16 vCPUs (AMD EPYC)."]}